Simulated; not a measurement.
{"formula": "NaTlIrF6", "space_group": "P-31c", "property": "band gap", "method": {"name": "HSE06, without phonons or spin–orbit coupling", "program": "The DFT code (and the DFT code for the ground state's spin–orbit coupling)", "known_error": "In our one test on a magnet of a 4d or 5d metal HSE06's gap was about 2 eV wider than the measured one, and in 44 magnetic insulators of 3d metals it missed by 0.7 eV on average."}, "notes": ["The least direct gap is taken within one spin.", "Spin–orbit coupling, which is left out, may change this gap.", "HSE06's band edges were sought on its k-mesh, at points where the ground state's bands lie at or near their edges, and where its own levels pointed to a narrower gap. So a place that symmetry doesn't fix is usually taken from those bands, and is only rough.", "HSE06 with spin–orbit coupling isn't set up here for magnets.", "An atomic sphere holds only a third to three quarters of a 4d or 5d ion's spin.", "Coordinates of k are in the reciprocal axes of the conventional cell.", "The remaining notes are on the crystal's structure and ground state.", "The ground state's two gaps alone don't show whether spin–orbit coupling has inverted the bands.", "The magnetic orders were compared without spin–orbit coupling, which is strong on Ir, and can change which is lowest.", "r²SCAN can choose the wrong magnetic order, or give one to a crystal that really has none."], "caution": "Some of these results are doubtful; see the notes after them.", "values": {"band_gap_eV": 1.91, "gap_type": "indirect", "valence_top_at": "near k = (0.66, −0.33, 0.36)", "conduction_bottom_at": "Γ", "least_direct_gap_eV": 1.95, "least_direct_gap_at": "near k = (0.66, −0.33, 0.36)", "band_gap_with_spin_orbit_eV": null, "sizes_of_the_largest_moments_within_atomic_spheres_μB": {"Ir": 0.55}}, "structure": {"cell": {"a": 5.704, "c": 11.625}, "sites": [["Na", "2c", "1/3", "2/3", 0.25], ["Tl", "2b", 0, 0, 0], ["Ir", "2d", "2/3", "1/3", 0.25], ["F", "12i", 0.0471, 0.3889, 0.6554]], "relaxed_in": "r²SCAN", "starting_structure": "a calculated one from the Alexandria database"}, "ground_state": {"method": "r²SCAN", "program": "The DFT code, and the DFT code for spin–orbit coupling, in r²SCAN's locally collinear form", "energy_above_hull_meV_per_atom": 29, "band_gap_eV": 0.43, "band_gap_with_spin_orbit_eV": 0.73, "magnetic_order": "ferromagnetic", "kind_of_order_is_decided_in_this_method": false}, "notes_on_the_results": {"notes": ["Both edges belong to the minority spin.", "HSE06's state is the lower of two that were found with the d or f orbitals filled differently, by 55 meV per atom.", "The remaining notes are on the crystal's structure and ground state.", "The magnetic order is undecided, since the lowest states are too close to rank with confidence.", "The gap depends on the order: in r²SCAN and on the same k-points, another state, with opposed spins and no net moment, has a gap that is 0.08 eV wider.", "Spin–orbit coupling takes the ground state's largest spin moment from 0.53 to 0.09 μB.", "The two runs' gaps are 0.73 eV with the coupling and 0.45 eV without it. The gap with the coupling is given as it stands, so its difference from the ground state's own gap includes the change of PAW data.", "With spin–orbit coupling, Ir's spin density can point many ways within each atom, and r²SCAN has no unique form for that. The run with it takes the locally collinear form, which follows the spin's direction at each point. The gap and Ir's spin can depend strongly on that choice, and on the code. The projected form, which is the DFT code's default and takes only the spin along one axis, tends to give narrower gaps, and the multicollinear form wider ones. None is known to be the most accurate."]}, "run_times": {"this_property": ["HSE06 single point with band energies (18 atoms, 32 k-points, bands at 1 k-point, spin-polarised): 69 s on 16 vCPUs (AMD EPYC).", "PBEsol+U single point, 2 runs (18 atoms, 12 k-points, spin-polarised): 4 to 5 s each on 4 vCPUs (AMD EPYC).", "PBEsol+U search for the lowest filling of the orbitals (18 atoms, 12 k-points, spin-polarised, light settings): 34 s on 4 vCPUs (AMD EPYC).", "HSE06 single point with band energies (18 atoms, 32 k-points, bands at 1 k-point, spin-polarised): 51 s on 16 vCPUs (Intel Xeon).", "Together these used 35 vCPU-minutes."]}}